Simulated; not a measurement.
{"formula": "Sr3Ag8", "space_group": "Immm", "property": "electric field gradients and quadrupole couplings", "method": {"name": "r²SCAN", "program": "dft", "known_error": "In our tests on 74 crystals, 83 quadrupole couplings of various elements lay typically 10% from the measured ones, and within 25% four times in five, though small ones can be far off."}, "notes": ["The gradients are for atoms at rest. Vzz is the tensor's principal value of largest size. A coupling is the size of eQVzz/h, for the isotope's tabulated quadrupole moment Q (Stone, IAEA, INDC(NDS)-0833, 2021). A site's number counts its element's sites in the structure's order."], "caution": "Some of these results are doubtful; see the notes after them.", "structure": {"cell": {"a": 4.125, "b": 4.636, "c": 28.898}, "sites": [["Sr", "2a", 0, 0, 0], ["Sr", "4j", 0.5, 0, 0.3541], ["Ag", "4i", 0, 0, 0.255], ["Ag", "4i", 0, 0, 0.4524], ["Ag", "4j", 0.5, 0, 0.0968], ["Ag", "4j", 0.5, 0, 0.1909]], "relaxed_in": "r²SCAN", "starting_structure": "a calculated one from the Alexandria database"}, "values": {"sites": {"Sr1": {"Vzz_1e21_V_per_m2": -1.48, "asymmetry": 0.15, "Vzz_axis": "along a", "isotope": "87Sr", "quadrupole_coupling_size_MHz": 10.9, "highest_NQR_line_MHz": 1.81}, "Sr2": {"Vzz_1e21_V_per_m2": 1.34, "asymmetry": 0.57, "Vzz_axis": "along c", "isotope": "87Sr", "quadrupole_coupling_size_MHz": 9.92, "highest_NQR_line_MHz": 1.61}, "Ag1": {"Vzz_1e21_V_per_m2": -2.21, "asymmetry": 0.76}, "Ag2": {"Vzz_1e21_V_per_m2": 8.11, "asymmetry": 0.13}, "Ag3": {"Vzz_1e21_V_per_m2": 9.55, "asymmetry": 0.67}, "Ag4": {"Vzz_1e21_V_per_m2": -6.7, "asymmetry": 0.7}}}, "ground_state": {"method": "r²SCAN", "program": "dft", "energy_above_hull_meV_per_atom": 45, "magnetic_order": "none"}, "notes_on_the_results": {"notes": ["At Sr1, a coarser mesh of k-points changes the gradient by 8%.", "At Ag1, Ag2, Ag3 and Ag4, a coarser mesh of k-points may change the gradient by up to a quarter, or by 0.04 × 10²¹ V/m² where it is small."]}, "run_times": {"this_property": ["r²SCAN single point with electric field gradients, 2 runs (11 atoms): 20 s (432 k-points) and 31 s (800 k-points) on 16 vCPUs (Intel Xeon)."]}}